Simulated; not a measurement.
{"step": "CHC* → CH* + C*", "face": "Ru(10-15)", "about": "Part of a network of reactions for the thermal atomic layer deposition of Ru on itself. The slab was cut from the crystal at rev-vdW-DF2's lattice (a = 2.711, c = 4.276 Å), and is 7.2 Å thick, with its lowest 50% of atoms held. It has narrow (0001) terraces, between steps of both close-packed sorts. In rev-vdW-DF2's tests of this slab with Cl, CO and an adatom, a finer k-mesh than the energies' moved an energy of adsorption by up to 0.01 eV (0.6%), a wider cell (where the site was the same) by 0.01 eV (0.6%), and more held layers by 0.13 eV (7.0%), where the percentages are of those energies' mean size.", "method": "Plane-wave PAW DFT in our DFT code. rev-vdW-DF2 made the structures and vibrations, from starts that learned potentials proposed, and r²SCAN+rVV10, optB88-vdW and RPBE are single points on those structures. optB88-vdW is close kin to rev-vdW-DF2, so their agreement shows little, and RPBE has no dispersion, so it binds large fragments too weakly. A star marks what is adsorbed. Each fragment is alone in its cell on a clean face, where a film that grows is crowded and rough. Energies are electronic, with no zero-point energy unless they say so. The slab is Ru80, with its lowest 40 atoms held, in a cell of 1.35 nm² by 22.5 Å, with a dipole correction. Its k-mesh is 2×2 shifted for structures and 3×3 for energies, which are extrapolated from a Gaussian smearing of 0.2 eV. Each energy had a search for lower electronic states. rev-vdW-DF2's also tested for a magnet, and the other methods have spin only where it found one. Wavenumbers are with the slab held still, so by the reduced mass the stretch of a bond to one of its atoms is too low, by up to about half where that atom is much the lighter. Reactants and products are each at their lowest found, and apart, from runs that aren't among those timed here. Atoms count as bonded within 1.22 times the sum of their covalent radii plus 0.1 Å, and hollows of different stacking aren't told apart.", "search": "The learned potential PET-MAD began 18 scans and 40 guesses with the bonds half made, and refined the lowest, which it also tried at 24 other places. Another learned potential climbed from 32 copies of the lowest tops. DFT tried 2 of the lowest paths, and a lower one may exist. Moves between sites and conformers are taken to be faster than the step. One calculator jumped between all these structures, which is the likely cause of any warning on its trajectory's energy.", "known_errors": ["Against 15 barriers of small molecules on Ru, Rh, Ir and NiAl, derived from measurements (three are those of functionals that match molecular beams, one of them RPBE), the mean absolute error was 0.41 eV (46% of the mean size) in rev-vdW-DF2, 0.50 (55%) in r²SCAN+rVV10, 0.35 (39%) in optB88-vdW and 0.16 (18%) in RPBE. On average rev-vdW-DF2 put the 7 from the gas 0.56 eV (77%) too low, the 5 splittings on the surface 0.29 eV (31%) too low and the 3 recombinations 0.28 eV (22%) too high. In rev-vdW-DF2, 29 differences between them of over 0.2 eV (0.87 on average) were 58% off, and 86% had the right sign. So rev-vdW-DF2 missed our pass mark (0.2 eV and 25%, with differences under 50% off and 85% right in sign). RPBE met it. Trends between faces are barely tested. No measured case had a halogen, a precursor or a large ligand, or was on Mo or a silicide.", "A random 162 steps were searched again on PET-MAD alone, about three times as hard and from another seed. In rev-vdW-DF2 its top was over 0.1 eV lower (about 14% of a typical barrier) in 24, and that much higher in 11. Only 10 of the lower ones were converged saddles that lead to the products, and those were at most 0.5 eV lower.", "As a test of the program alone, VASP made r²SCAN+rVV10 single points on the same structures for 1099 steps of smaller fragments without spin. Its barriers differed from our DFT code's by a mean 0.004 eV (0.6% of their mean size), and by at most 0.03."], "outcome": "The top is a saddle that was converged on DFT's forces, with a negative curvature along its mode. DFT relaxations from its two sides gave the structures before and after it. Those could stop at 0.05 eV/Å, so either may be a shelf and no true minimum.", "top_above_the_reactants_eV": {"rev-vdW-DF2": 1.33, "r²SCAN+rVV10": 1.33, "optB88-vdW": 1.32, "RPBE": 1.32, "range": "0.01 eV, 1% of their mean size (0.01 eV without RPBE)"}, "reaction_energy_eV": {"rev-vdW-DF2": 0.14, "r²SCAN+rVV10": 0.06, "optB88-vdW": 0.26, "RPBE": 0.22, "range": "0.20 eV, 118% of their mean size (0.20 eV without RPBE)", "signs": "agree"}, "rates": {"about": "By transition-state theory, at kT/h over the highest in free energy of the top and the two sides, with no tunnelling, diffusion or count of equivalent paths. Where two fragments meet, a constant is per site, and is to be multiplied by both coverages. The adsorbate's atoms vibrate harmonically on a rigid slab, with imaginary modes and those under 50 cm⁻¹ raised to that, which understates the entropy of what is loosely bound.", "°C": [200, 300, 400], "forward": {"rev-vdW-DF2_zero_point_change_to_the_top_eV": -0.04, "rev-vdW-DF2_prefactor_over_the_top_at_300_°C_per_s": "5.4e+12", "log10_rate_constant_per_s": {"rev-vdW-DF2": [-1.0, 1.4, 3.1], "r²SCAN+rVV10": [-1.0, 1.4, 3.1], "optB88-vdW": [-0.9, 1.5, 3.2], "RPBE": [-0.9, 1.5, 3.2], "range": [0.1, 0.1, 0.1], "range_without_RPBE": [0.1, 0.1, 0.1]}}, "backward": {"rev-vdW-DF2_zero_point_change_to_the_top_eV": 0.0, "rev-vdW-DF2_prefactor_over_the_top_at_300_°C_per_s": "5.0e+12", "log10_rate_constant_per_s": {"rev-vdW-DF2": [0.0, 2.3, 3.8], "r²SCAN+rVV10": [-0.9, 1.5, 3.2], "optB88-vdW": [1.3, 3.3, 4.7], "RPBE": [0.9, 3.0, 4.4], "range": [2.2, 1.8, 1.5], "range_without_RPBE": [2.2, 1.8, 1.5]}}}, "in_rev-vdW-DF2": {"apart": {"CHC*": "C to 3 Ru; C to 2 Ru", "CH*": "C to 4 Ru", "C*": "C to 5 Ru"}, "along_the_path": {"before": {"eV_against_the_top_on_the_structures_mesh": -1.33, "parting_C1–C2_Å": 1.42, "bonded": "C to 3 Ru; C to 2 Ru"}, "top": {"eV_against_the_top_on_the_structures_mesh": 0.0, "parting_C1–C2_Å": 2.31, "bonded": "C to 3 Ru; C to 2 Ru"}, "after": {"eV_against_the_top_on_the_structures_mesh": -0.63, "parting_C1–C2_Å": 3.82, "bonded": "C to 3 Ru (×2)"}}, "at_the_top": {"bonds_to_the_slab_Å": {"C1–Ru(s)": [1.93, 1.95, 1.95], "C2–Ru(s)": [1.95, 1.95]}, "own_bonds_Å": {"C2–H3": 1.1}, "bader_charge_e": -0.96, "bader_charges_e": {"C1": -0.59, "C2": -0.46, "H3": 0.09}, "work_function_eV": {"clean": 4.87, "with_it": 4.88}, "d_band_centre_of_the_bonded_atoms_when_clean_eV": -1.45, "largest_move_of_a_slab_atom_Å": 0.12, "wavenumbers_cm-1": "153i 387 449 482 507 639 677 686 3004", "structure_Å": "C1 0.00 0.00 -0.23; C2 1.88 0.20 1.11; H3 1.24 0.13 2.01; Ru(s) 0.30 1.47 -1.48; Ru(s) 0.60 -1.37 -1.48; Ru(s) -1.87 -0.20 -0.66; Ru(s) 2.58 1.59 -0.07; Ru(s) 2.86 -1.00 -0.07"}}, "run_times": ["a search for a fragment's poses with the learned potential PET-MAD (83 atoms): 253 s on 16 vCPUs (Intel Xeon).", "a search for a step's saddles with the learned potential PET-MAD (83 atoms): 532 s on 16 vCPUs (AMD EPYC).", "rev-vdW-DF2 search for a saddle and its ends in our DFT code, with the learned potential PET-MAD choosing the steps (83 atoms): 715 s on 16 vCPUs (AMD EPYC).", "rev-vdW-DF2 relaxation of a slab in our DFT code (80 atoms): 45 s on 16 vCPUs (AMD EPYC).", "rev-vdW-DF2 single point on a slab in our DFT code, with a search for lower electronic states, 3 runs (80 to 83 atoms): 29 to 407 s each on 16 vCPUs (AMD EPYC).", "r²SCAN+rVV10 single point on a slab in our DFT code, with a search for lower electronic states, 2 runs (80 to 83 atoms): 156 to 225 s each on 16 vCPUs (AMD EPYC).", "optB88-vdW single point on a slab in our DFT code, with a search for lower electronic states, 2 runs (80 to 83 atoms): 54 to 66 s each on 16 vCPUs (AMD EPYC).", "RPBE single point on a slab in our DFT code, with a search for lower electronic states, 2 runs (80 to 83 atoms): 37 to 54 s each on 16 vCPUs (AMD EPYC).", "searches for saddles and their ends with a learned potential, and not DFT (83 atoms): 21 s on one shared H100.", "rev-vdW-DF2 force constants of an adsorbate by finite differences in our DFT code (83 atoms): 300 s on 16 vCPUs (AMD EPYC)."]}